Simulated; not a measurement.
{"formula": "Ca2Rh4GeP3", "space_group": "P-4m2", "property": "electric field gradients and quadrupole couplings", "method": {"name": "r²SCAN", "program": "dft", "known_error": "In our tests on 74 crystals, 83 quadrupole couplings of various elements lay typically 10% from the measured ones, and within 25% four times in five, though small ones can be far off."}, "notes": ["The gradients are for atoms at rest. Vzz is the tensor's principal value of largest size. A coupling is the size of eQVzz/h, for the isotope's tabulated quadrupole moment Q (Stone, IAEA, INDC(NDS)-0833, 2021). A site's number counts its element's sites in the structure's order."], "values": {"sites": {"Ca": {"Vzz_1e21_V_per_m2": 0.94, "asymmetry": 0.7, "Vzz_axis": "along c", "isotope": "43Ca", "quadrupole_coupling_size_MHz": 0.924, "highest_NQR_line_MHz": 0.188}, "Rh1": {"Vzz_1e21_V_per_m2": -2.33, "asymmetry": 0.0}, "Rh2": {"Vzz_1e21_V_per_m2": -1.12, "asymmetry": 0.0}, "Rh3": {"Vzz_1e21_V_per_m2": 6.48, "asymmetry": 0.63}, "Ge": {"Vzz_1e21_V_per_m2": -11.9, "asymmetry": 0.0, "isotope": "73Ge", "quadrupole_coupling_size_MHz": 56.3, "highest_NQR_line_MHz": 9.38}, "P1": {"Vzz_1e21_V_per_m2": -3.71, "asymmetry": 0.0}, "P2": {"Vzz_1e21_V_per_m2": -2.66, "asymmetry": 0.27}}}, "structure": {"cell": {"a": 4.07, "c": 9.856}, "sites": [["Ca", "2g", 0, 0.5, 0.2527], ["Rh", "1a", 0, 0, 0], ["Rh", "1b", 0.5, 0.5, 0], ["Rh", "2g", 0, 0.5, 0.6314], ["Ge", "1c", 0.5, 0.5, 0.5], ["P", "1d", 0, 0, 0.5], ["P", "2g", 0, 0.5, 0.8672]], "relaxed_in": "r²SCAN", "starting_structure": "a calculated one from the Alexandria database"}, "ground_state": {"method": "r²SCAN", "program": "dft", "energy_above_hull_meV_per_atom": 83, "magnetic_order": "none"}, "notes_on_the_results": {"notes": ["At Rh1, Rh2, Rh3, Ge, P1 and P2, a coarser mesh of k-points may change the gradient by up to a quarter, or by 0.04 × 10²¹ V/m² where it is small."]}, "run_times": {"this_property": ["r²SCAN single point with electric field gradients (10 atoms, 2,352 k-points): 26 s on 16 vCPUs (AMD EPYC).", "r²SCAN single point with electric field gradients (10 atoms, 1,152 k-points): 52 s on 4 vCPUs (AMD EPYC).", "Together these used 10 vCPU-minutes."]}}